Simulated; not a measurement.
{"formula": "K4NaF5", "space_group": "R-3m", "property": "Bader charges", "method": {"name": "r²SCAN, with Bader's analysis of the density", "program": "our DFT code", "known_error": "In our tests on over 100 crystals, our DFT code's and VASP's mean charges of an element differed by 0.01 e in the median, and by about 0.3 e at most, in perchlorates, where our DFT code's match a calculation with all the electrons."}, "notes": ["A Bader charge is not an oxidation state: in a salt it's usually smaller, and in an alloy it also counts how the atoms share the space.", "Our own script averages the atoms' charges, and gives any maximum of the density on a bond between two like atoms of a non-metal or metalloid to those atoms.", "The remaining notes are on the crystal's structure and ground state.", "The gap of a halide in r²SCAN is typically 25 to 35% too narrow, by our tests."], "structure": {"cell": {"a": 3.647, "c": 45.222}, "sites": [["K", "6c", 0, 0, 0.2017], ["K", "6c", 0, 0, 0.3951], ["Na", "3a", 0, 0, 0], ["F", "3b", 0, 0, 0.5], ["F", "6c", 0, 0, 0.0967], ["F", "6c", 0, 0, 0.3065]], "relaxed_in": "r²SCAN", "starting_structure": "a calculated one from the Alexandria database"}, "values": {"mean_charges_e": {"K": 0.87, "Na": 0.9, "F": -0.87}, "mean_basin_volumes_Å3": {"K": 19.0, "Na": 9.0, "F": 17.7}}, "ground_state": {"method": "r²SCAN", "program": "our DFT code", "energy_above_hull_meV_per_atom": 24, "magnetic_order": "none"}, "run_times": {"this_property": ["Our DFT code, r²SCAN single point with Bader charges (10 atoms, 200 k-points): 10 s on 4 vCPUs (Intel Xeon)."]}}